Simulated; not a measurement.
{"formula": "CaMnCmTiO6", "space_group": "Pc", "property": "relaxed structure and formation energy", "method": {"name": "r²SCAN+U (U = 1.7 eV on Mn and 1.4 eV on Ti)", "program": "dft", "known_error": "On oxides and halides with a U in our tests, it missed measured formation enthalpies by 0.03 eV per atom and volumes by 1% on average."}, "notes": ["DFT took every step of the relaxation. No distortion of lower symmetry was looked for, except any that an order of spins or orbitals brings, so the crystal may be unstable against one.", "The values with spin–orbit coupling rest on a further run, with no atom moved and the spins started along c. All the others leave it out. With Pa to Cm we haven't tested the coupling's effect on the formation energy against measurement, and it can differ much between functionals and between programs.", "The hull is built from a list of measured and predicted phases of these elements, in the same method. Most of those were relaxed by a learned potential and then loosely by DFT, which in a few left the potential's cell as it was.", "The energies of the metals with a U, and of O₂, F₂ and Cl₂, each have a shift that is fitted to measured formation enthalpies.", "The density takes Cm's mass number as 247.", "A label such as O1 counts that element's sites, in the structure's order.", "Our list of phases has no other structure of this formula, so none was compared.", "Nearly all the compounds of Cm from which the hull is built are copies of like elements' compounds, so a missing competing phase is likelier than usual.", "Curium has no stable isotope, so this crystal is radioactive.", "In our tests on oxides, the gap in r²SCAN with a U missed measured ones by 0.5 eV on average, and was about as often too wide as too narrow.", "r²SCAN+U can choose the wrong magnetic order, or give one to a crystal that really has none."], "caution": "Some of these results are doubtful; see the notes after them.", "structure": {"cell": {"a": 5.443, "b": 5.638, "c": 9.244, "beta": 125.62}, "sites": [["Ca", "2a", 0, 0.1991, 0], ["Mn", "2a", 0.2626, 0.2451, 0.7508], ["Cm", "2a", 0.5229, 0.3086, 0.5005], ["Ti", "2a", 0.7608, 0.2429, 0.2494], ["O", "2a", 0.1037, 0.2229, 0.5059], ["O", "2a", 0.4198, 0.2719, 0.9949], ["O", "2a", 0.517, 0.0584, 0.2968], ["O", "2a", 0.6039, 0.4629, 0.7956], ["O", "2a", 0.9101, 0.0425, 0.7056], ["O", "2a", 0.9985, 0.4445, 0.2053]], "relaxed_in": "r²SCAN+U (U = 1.7 eV on Mn and 1.4 eV on Ti)", "before_relaxation": {"source": "a guess, made by putting other elements into another crystal's structure, with its cell estimated from like compounds, by learned potentials and a fit to DFT's volumes", "space_group": "Pc", "cell": {"a": 5.447, "b": 5.585, "c": 9.223, "beta": 125.62}, "sites": [["Ca", "2a", 0, 0.2011, 0], ["Mn", "2a", 0.2639, 0.2476, 0.7505], ["Cm", "2a", 0.5255, 0.3029, 0.5002], ["Ti", "2a", 0.7627, 0.2441, 0.2491], ["O", "2a", 0.1041, 0.2244, 0.5041], ["O", "2a", 0.4198, 0.2735, 0.9959], ["O", "2a", 0.5278, 0.0518, 0.2973], ["O", "2a", 0.6048, 0.4672, 0.7962], ["O", "2a", 0.9168, 0.0351, 0.7033], ["O", "2a", 0.9949, 0.4489, 0.2033]]}}, "values": {"formation_energy_eV_per_atom": -3.146, "energy_above_hull_meV_per_atom": 26, "band_gap_eV": 0.39, "gap_is_direct": false, "least_direct_gap_eV": 0.93, "density_g_per_cm3": 7.0, "volume_Å3_per_atom": 11.53, "magnetic_order": "ferrimagnetic", "kind_of_order_is_decided_in_this_method": true, "net_moment_μB_per_formula_unit": 3.0, "formation_energy_with_spin_orbit_eV_per_atom": -3.138, "band_gap_with_spin_orbit_eV": 0.4, "dimensions_of_bonding": 3, "is_polar": true, "nearest_neighbours_Å": {"Mn–O": 1.9, "Ti–O": 1.93, "Cm–O": 2.34, "Ca–O": 2.35}, "neighbours": {"Ca": "8 O at 2.35 to 2.66 Å [1 more O at 3.16 Å]", "Mn": "6 O at 1.90 to 2.14 Å [MnO₆ octahedron, uneven bonds]", "Cm": "8 O at 2.34 to 2.67 Å [1 more O at 3.17 Å]", "Ti": "6 O at 1.93 to 2.02 Å [TiO₆ octahedron]", "O1 and O2": "1 Mn at 1.90 Å, 1 Ti at 1.98 to 1.99 Å (Mn–O–Ti 150 to 151°), 1 Cm at 2.36 to 2.42 Å and 1 Ca at 2.35 to 2.44 Å", "O3 and O5": "1 Ti at 1.93 to 1.95 Å, 1 Mn at 2.06 to 2.08 Å (Ti–O–Mn 149 to 150°), 1 Cm at 2.34 to 2.37 Å and 2 Ca at 2.61 to 2.66 Å", "O4 and O6": "1 Ti at 1.94 to 2.02 Å, 1 Mn at 2.06 to 2.14 Å, 1 Ca at 2.35 to 2.38 Å and 2 Cm at 2.53 to 2.67 Å"}, "shortest_distances_of_other_pairs_Å": {"Ca–Ti": 3.12, "Ca–Mn": 3.14, "Mn–Cm": 3.14, "Cm–Ti": 3.15, "Mn–Ti": 3.75, "Ca–Cm": 3.8}, "lowest_mixture_of_other_formulas": [{"formula": "CaTiO3", "space_group": "Pnma", "share_of_atoms": 0.5, "formation_energy_eV_per_atom": -3.455, "structure_is_from": "the Materials Project"}, {"formula": "MnCmO3", "space_group": "Pnma", "share_of_atoms": 0.5, "formation_energy_eV_per_atom": -2.889, "structure_is_by_analogy": true}], "energy_above_that_mixture_meV_per_atom": 26}, "notes_on_the_results": {"notes": ["Through its 8 O, Ca shares faces with 1 Mn and 1 Ti, edges with 2 Mn, 4 Cm and 2 Ti, and corners with 4 Ca, 1 Mn, 2 Cm and 1 Ti. Through its 6 O, Mn shares faces with 1 Ca and 1 Cm, edges with 2 Ca and 2 Cm, and corners with 1 Ca, 1 Cm and 6 Ti. Through its 8 O, Cm shares faces with 1 Mn and 1 Ti, edges with 4 Ca, 2 Mn and 2 Ti, and corners with 2 Ca, 1 Mn, 4 Cm and 1 Ti. Through its 6 O, Ti shares faces with 1 Ca and 1 Cm, edges with 2 Ca and 2 Cm, and corners with 1 Ca, 6 Mn and 1 Cm.", "The formation energy is relative to fcc Ca, Mn's fitted energy, antiferromagnetic distorted double hcp Cm, Ti's fitted energy and O₂'s fitted energy.", "The relaxed crystal is itself among the listed phases, one built by analogy with a form of CaNdMnTiO₆.", "In rougher runs, whose k-points may differ, another magnetic order lies only 3.4 meV per Mn or Cm atom above the one that is given, and has a gap in r²SCAN+U that is about 0.8 eV wider.", "Occupations of the d shells' natural orbitals, out of 1 for each spin, with U = 1.7 eV on Mn and 1.4 eV on Ti: Mn, majority 0.99 × 3, 0.98, 0.44 and minority 0.24, 0.16, 0.09, 0.08, 0.06; Ti, majority 0.31, 0.29, 0.19, 0.18, 0.17 and minority 0.29, 0.28, 0.18, 0.17, 0.16.", "The electrons with a U may settle in several states, and this is the lowest that a search found in this cell.", "The band gap is indirect, from the zone-boundary point k = (0.5, 0, 0) to Γ. Both edges of the gap belong to the minority spin. The least direct gap within one spin lies at a point near k = (0.41, 0, −0.41). Here k is in the reciprocal axes of the conventional cell."]}, "run_times": {"relaxation_and_ground_state": ["r²SCAN+U single point, 4 runs (20 atoms, spin-polarised): from 58 s to 96 s (both of those: 36 k-points) on 4 vCPUs (Intel Xeon), summing to 4.8 min.", "r²SCAN+U single point, 26 runs (spin-polarised): from 23 s (20 atoms, 90 k-points, light settings) to 2.4 min (40 atoms, 48 k-points, light settings) on 16 vCPUs, summing to 32 min.", "r²SCAN+U search for the lowest filling of the orbitals, 2 runs (20 atoms, 12 k-points, spin-polarised, light settings): 41 to 42 s each on 4 vCPUs (Intel Xeon).", "r²SCAN+U relaxation, 2 runs (spin-polarised): 2.6 min (20 atoms, 90 k-points, 11 steps) and 32 min (40 atoms, 48 k-points, 8 steps) on 16 vCPUs.", "r²SCAN+U single point with band energies, 3 runs (20 atoms, spin-polarised): from 91 s (60 k-points, bands at 20 k-points) to 3.0 min (192 k-points, bands at 37 k-points) on 16 vCPUs (Intel Xeon), summing to 6.7 min.", "r²SCAN+U+SOC single point with band energies (20 atoms, 60 k-points, bands at 20 k-points): 8.2 min on 16 vCPUs (Intel Xeon).", "Together these used 22 vCPU-hours."]}}